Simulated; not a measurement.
{"formula": "Ti5VN6", "space_group": "C2/m", "property": "magnetic moments under pressure", "method": {"name": "r²SCAN, from cells of slightly less and more volume with the shape and atoms relaxed, at 0 K", "program": "dft", "known_error": "In our tests of r²SCAN on three strongly magnetic metals, the net moment's fall with pressure was within 12% of the measured one in two of them, but three times too small in YFe₂, and in 29 crystals whose d ln m/d ln V was 1 or more, another meta-GGA found no magnetic order in half, and typically differed by a factor of two in the rest."}, "notes": ["The remaining notes are on the crystal's structure and ground state.", "r²SCAN can give a metal moments that are too large, or that the real one lacks, and can choose the wrong order."], "values": {"log_moment_slope_with_log_volume": 2.39, "hydrostatic_bulk_modulus_GPa": 285}, "structure": {"cell": {"a": 5.17, "b": 8.96, "c": 5.168, "beta": 109.41}, "sites": [["Ti", "2a", 0, 0, 0], ["Ti", "4g", 0, 0.337, 0], ["Ti", "4h", 0, 0.1652, 0.5], ["V", "2d", 0, 0.5, 0.5], ["N", "4i", 0.249, 0, 0.7494], ["N", "8j", 0.2491, 0.1676, 0.2488]], "relaxed_in": "r²SCAN", "starting_structure": "a calculated one from the Alexandria database"}, "ground_state": {"method": "r²SCAN", "program": "dft", "energy_above_hull_meV_per_atom": 12, "magnetic_order": "antiferromagnetic"}, "notes_on_the_results": {"notes": ["With 2% less and more volume (steps of 0.02 in ln V), and the shape and atoms relaxed, in the same magnetic order, the pressure changes by +5.95 and −5.47 GPa, which is a bulk modulus of 285 GPa. Each 1% of volume changes a by 0.33%, b by 0.34% and c by 0.33%, and the angles too.", "The integral of the spin density's size, which is 0.21 μB per atom, changes by −4.84% when squeezed and by +4.73% when stretched, so d ln m/d ln V is 2.39."]}, "run_times": {"this_property": ["r²SCAN relaxation in a fixed cell, 9 runs (24 atoms, 420 k-points, spin-polarised): from 53 s (1 step) to 2.0 min (4 steps) on 16 vCPUs (AMD EPYC), summing to 13 min."]}}